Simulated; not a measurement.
{"formula": "VNiGe", "space_group": "P6_3/mmc", "property": "altermagnetism and spin splitting", "method": {"name": "r²SCAN", "program": "dft", "known_error": "Its classing of a given order agreed with a second analysis for all 137 antiferromagnets in our tests, so it is as sure as the calculated order and structure."}, "notes": ["These values belong to the calculated collinear order, which may well not be the real one, and another order would have others.", "The remaining notes are on the crystal's structure and ground state.", "r²SCAN can give a metal moments that are too large, or that the real one lacks, and can choose the wrong order.", "r²SCAN's large moments on V made several metals' volumes over 5% too large in our tests."], "caution": "Some of these results are doubtful; see the notes after them.", "structure": {"cell": {"a": 4.097, "c": 5.304}, "sites": [["V", "2a", 0, 0, 0], ["Ni", "2c", "1/3", "2/3", 0.25], ["Ge", "2d", "1/3", "2/3", 0.75]], "relaxed_in": "r²SCAN", "starting_structure": "a calculated one from the Alexandria database"}, "values": {"is_altermagnet": false, "largest_spin_moment_within_a_sphere_μB": 1.73, "best_other_order_less_best_altermagnet_meV_per_magnetic_atom": -0.2}, "ground_state": {"method": "r²SCAN", "program": "dft", "energy_above_hull_meV_per_atom": 36, "magnetic_order": "antiferromagnetic"}, "notes_on_the_results": {"notes": ["In the calculated order, spins are opposed in all of the V–V pairs at 2.65 Å. The real crystal's pattern can be another.", "It isn't an altermagnet, since a translation takes one spin's atoms to the other's, which makes the two spins' bands the same at every k-point. Of the orders that were searched, the best altermagnet lies within 4 meV per V of it, which is too close to rank. That compares the best order of each sort on the structure and k-points of the search's rougher runs, and so leaves out what each gains by relaxing.", "The remaining notes are on the crystal's structure and ground state.", "The crystal's relaxation began in space group P6_3mc with 6 atoms in the primitive cell, and ended within 0.03 Å of the higher symmetry of space group P6_3/mmc.", "The crystal lies 36 meV per atom above another structure of this formula, one from the Materials Project in space group Pnma.", "In its magnetic order, a distortion strains the crystal by up to 0.3%, which is averaged out in the structure that is given."]}}